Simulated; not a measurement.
{"formula": "MnPtSb", "space_group": "F-43m", "property": "magnetocrystalline anisotropy and orbital moments", "method": {"name": "r²SCAN with spin–orbit coupling, by second variation with a local stand-in for r²SCAN's exchange–correlation kernel in the spins' response", "program": "dft", "known_error": "We haven't tested its orbital moments against measurements."}, "notes": ["Orbital moments are means over a site's atoms, within atomic spheres, in second variation, and positive where parallel to the atom's spin.", "The finest k-mesh has 729 points, with 46 empty bands and a smearing of 0.1 eV.", "The remaining notes are on the crystal's structure and ground state.", "r²SCAN can give a metal moments that are too large, or that the real one lacks, and can choose the wrong order.", "r²SCAN's large moments on Mn made several metals' volumes over 5% too large in our tests."], "caution": "The crystal's structure or ground state is in some doubt; see the notes after the results.", "structure": {"cell": {"a": 6.213}, "sites": [["Mn", "4a", 0, 0, 0], ["Pt", "4c", 0.25, 0.25, 0.25], ["Sb", "4b", 0.5, 0.5, 0.5]], "relaxed_in": "r²SCAN", "starting_structure": "a measured one from the Crystallography Open Database"}, "values": {"anisotropy_constant_MJ_per_m3": null, "spin_magnetisation_T": 0.8, "orbital_moments_μB": {"spins along a": {"Mn": 0.031, "Pt": 0.01}}}, "measured": ["Measured: saturation magnetisation 0.691 T (bulk value, approximate)."], "ground_state": {"method": "r²SCAN", "program": "dft", "energy_above_hull_meV_per_atom": 0, "magnetic_order": "ferromagnetic"}, "notes_on_the_results": {"notes": ["Spin–orbit coupling is added to the collinear state by second variation. In r²SCAN the spin moments within atomic spheres are Mn 4.10, Pt 0.08, Sb −0.08 μB.", "The crystal and its order are cubic, so to second order in the coupling no direction is favoured. The fourth-order constant that is left isn't calculated. In a metal it is usually some hundredths of a MJ/m³, but can be much more where an atom has a large orbital moment.", "The remaining notes are on the crystal's structure and ground state.", "Learned potentials relaxed some other structures of this formula and put them higher, and DFT didn't calculate them, so one may still be lower."]}, "run_times": {"this_property": ["r²SCAN single point with force-theorem magnetic anisotropy (3 atoms, 9×9×9 k-mesh, spin-polarised): 20 s on 4 vCPUs (AMD EPYC)."]}}